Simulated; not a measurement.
{"formula": "ScInTeO6", "space_group": "P-31c", "property": "band gap", "method": {"name": "HSE06, without phonons or spin–orbit coupling, but for the values that name the coupling", "program": "dft", "known_error": "In our tests on 31 oxides and halides of Zn, Cd, Ga, In, Ge, Sn or Sb, HSE06's gap was nearly always narrower than the measured one, by 0.55 eV on average."}, "notes": ["HSE06's band edges were sought on its k-mesh, at points where the ground state's bands lie at or near their edges, and where its own levels pointed to a narrower gap. So a place that symmetry doesn't fix is usually taken from those bands, and is only rough.", "The change that spin–orbit coupling makes to the gap is from HSE06 made self-consistent with it.", "Coordinates of k are in the reciprocal axes of the conventional cell."], "values": {"band_gap_eV": 3.73, "gap_type": "indirect", "valence_top_at": "near k = (0.46, −0.23, 0.33)", "conduction_bottom_at": "Γ", "least_direct_gap_eV": 3.8, "least_direct_gap_at": "Γ", "band_gap_with_spin_orbit_eV": 3.74, "least_direct_gap_with_spin_orbit_eV": 3.8}, "structure": {"cell": {"a": 5.261, "c": 9.054}, "sites": [["Sc", "2c", "1/3", "2/3", 0.25], ["In", "2b", 0, 0, 0], ["Te", "2d", "2/3", "1/3", 0.25], ["O", "12i", 0.0244, 0.363, 0.633]], "relaxed_in": "r²SCAN", "starting_structure": "a calculated one from the Alexandria database"}, "ground_state": {"method": "r²SCAN", "program": "dft", "energy_above_hull_meV_per_atom": 72, "band_gap_eV": 2.65, "band_gap_with_spin_orbit_eV": 2.66, "magnetic_order": "none"}, "run_times": {"this_property": ["HSE06 single point with band energies, 2 runs (18 atoms): 14 s (32 k-points, bands at 1 k-point) and 29 s (48 k-points, bands at 3 k-points) on 16 vCPUs (AMD EPYC).", "HSE06+SOC single point with band energies (18 atoms, 32 k-points, bands at 1 k-point): 71 s on 32 vCPUs (AMD EPYC).", "Together these used 49 vCPU-minutes."]}}